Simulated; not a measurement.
{"formula": "Fe2MnGa", "space_group": "P4/mmm", "property": "electric field gradients and quadrupole couplings", "method": {"name": "r²SCAN", "program": "dft", "known_error": "In our tests on 74 crystals, none a known magnet or with a U, 83 quadrupole couplings lay typically 10% from the measured ones, but small ones can be far off, and in four salts with nearly degenerate d orbitals Fe's Mössbauer splittings were mostly 1.6 to 3 times too large."}, "notes": ["The gradients are for atoms at rest. Vzz is the tensor's principal value of largest size. A coupling is the size of eQVzz/h, for the isotope's tabulated quadrupole moment Q (Stone, IAEA, INDC(NDS)-0833, 2021).", "The gradients are those of the magnetic state, whose order, uneven filling of the orbitals or slight distortion can give a site a gradient or an asymmetry that the structure's symmetry forbids. Where it makes a site's atoms differ, the largest is given. An NQR line leaves out the hyperfine field of that order, which would split it.", "The remaining notes are on the crystal's structure and ground state.", "r²SCAN puts the magnetic metals Cr, Fe and Co too low in energy beside many of their compounds, so one that has been made can seem unstable, most of all where that element is among its competing phases.", "r²SCAN can give a metal moments that are too large, or that the real one lacks, and can choose the wrong order."], "caution": "Some of these results are doubtful; see the notes after them.", "structure": {"cell": {"a": 3.588, "c": 3.919}, "sites": [["Fe", "2e", 0, 0.5, 0.5], ["Mn", "1a", 0, 0, 0], ["Ga", "1c", 0.5, 0.5, 0]], "relaxed_in": "r²SCAN", "starting_structure": "a calculated one from the Open Quantum Materials Database"}, "values": {"sites": {"Fe": {"Vzz_1e21_V_per_m2": -5.07, "asymmetry": 0.28}, "Mn": {"Vzz_1e21_V_per_m2": -5.92, "asymmetry": 0.0, "isotope": "55Mn", "quadrupole_coupling_size_MHz": 47.3, "highest_NQR_line_MHz": 14.2}, "Ga": {"Vzz_1e21_V_per_m2": 0.15, "asymmetry": 0.0, "Vzz_axis": "along c", "isotope": "69Ga", "quadrupole_coupling_size_MHz": 0.618, "highest_NQR_line_MHz": 0.309}}}, "ground_state": {"method": "r²SCAN", "program": "dft", "energy_above_hull_meV_per_atom": 30, "magnetic_order": "ferromagnetic"}, "notes_on_the_results": {"notes": ["By Löwdin's projections, Ga's p orbital along the axis of Vzz holds 0.99 electrons, and the two across it 0.92 each on average. These counts move charge from anions to cations, so they compare only between sites with like neighbours, and to about 0.03 electron. In our tests an imbalance of under 0.2 electron followed the gradient poorly.", "At Fe and Mn, a coarser mesh of k-points may change the gradient by up to a quarter, or by 0.04 × 10²¹ V/m² where it is small."]}, "run_times": {"this_property": ["r²SCAN single point with electric field gradients, 2 runs (4 atoms, spin-polarised): 36 s (7,680 k-points) and 56 s (19,360 k-points) on 16 vCPUs (AMD EPYC).", "r²SCAN single point (4 atoms, 4,056 k-points, spin-polarised): 70 s on 4 vCPUs (AMD EPYC).", "Together these used 29 vCPU-minutes."]}}